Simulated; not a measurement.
{"film": "amorphous In–Ga oxide (In:Ga = 3:1)", "defect": "an oxygen vacancy", "method": "Plane-wave PAW DFT in VASP 6.6.1, with the potentials In_d, Ga_d_GW, Zn, O and H, at 450 eV, in a periodic amorphous cell of about 72 metal atoms, made self-consistent at the one k-point (¼, ¼, ¼). Each run begins with a rough one in PBEsol, which in a charged cell gives a BRMIX warning, as it starts from neutral atoms. Every run is a single point at a structure that r²SCAN relaxed in our DFT code, in a cell that a learned potential had quenched. A defect's structure is a minimum from a search about one site. It needn't be the lowest there, nor its charge the stable one. The cell has one defect for about 100 O, and a uniform background cancels any charge. Its O are matched to the perfect film's by the least movement, which also names any vacant site, and a distance from the defect is from the nearest of that site and its H. r²SCAN and LAK are meta-GGAs, and HSE06 is a screened hybrid. A quadrupole coupling, as NMR sees it, is C_Q = eQV_zz/h, where V_zz is the largest principal value in size of the electric field gradient at the nucleus, with the atoms at rest and no spin. η is that tensor's asymmetry, from 0 to 1, and near 1 the sign of C_Q means little. Q is 2.85783 for ²H, −25.58 for ¹⁷O, 772 for ¹¹⁵In, 107 for ⁷¹Ga and 122 for ⁶⁷Zn, in mb (Pyykkö, Mol. Phys. 116, 1328, 2018), the last good to 8%. The cores are frozen, so their polarisation is left out. The atoms described are any H, any hydroxyl's O, the nearest metal to any H on metal and, where electrons are trapped, the nearby metal or pair of metals whose spheres gain most s electrons in r²SCAN. Beside an H, those must also match the metals that hold the electrons in our DFT code. If that leaves no O or no metal, the most changed one is added, which is that within 4 Å whose 1s level the defect moves most, up or down. In, Ga and Zn count as bonded to O within 2.65, 2.35 and 2.5 Å, and to H within 2.45, 2.2 and 2.25, and H to O within 1.3.", "film's_making": "The film is modelled by 8 cubic, periodic and stoichiometric cells of 180 atoms, with no surface and no hydrogen of their own. A learned potential cooled each from a melt, at 10 K/ps from 1,900 to 700 K, at no pressure. r²SCAN relaxed the cells to zero pressure, though a cube keeps a shear stress of about 1 GPa, and aged them: it put a vacancy (neutral, and +2) or a proton at each O, or a hydride beside each metal atom, relaxed, undid that and relaxed again, and kept any form that was over 0.04 eV lower with no O–O or metal–metal bond. A wider search can still find lower ones. A sputtered or ALD film isn't made so, and its structure may differ.", "known_errors": "Against PySCF's r²SCAN with all electrons in 11 small molecules, the gradients at In, Ga and Zn were on average 10 to 12% too small with the usual potentials, and 2 to 4% with semicore ones, which free the next s and p shells. With either they were about 4% too small at O, and 3% too large at H. In four cells of amorphous InGaZnO₄, semicore potentials raised In's by 10%, Ga's by 9% and Zn's by 4%. No value here is corrected for that. In five defects' cells with the usual potentials, a cutoff of 600 eV or four k-points moved an element's in r²SCAN by under 1% on average. No larger cell was tried, and no second code has repeated a film.", "lab_check": "Against seven measured couplings of Zn, Ga and O in crystalline oxides and hydroxides, r²SCAN's median miss was 20%, which misses our bar of 15%, LAK's 20% and HSE06's 18%. r²SCAN's were 20 to 26% too small at three Ga, 43% at the one Zn, and up to 17% too large at three O. With semicore potentials, which we tried afterwards, its median miss was 18%. We found none at In or H, or in a film.", "series": "Quadrupole couplings: oxygen vacancies in amorphous In–Ga oxide (In:Ga = 3:1)", "cell": {"name": "cell 5, site 76", "atoms_with_no_defect": "In54 Ga18 O108", "side_Å": 13.21, "film's_density_g/cm³": 6.51}, "charge": "0", "metals_about_the_vacant_site_in_the_perfect_film": "In3Ga", "atoms_within_4_Å_of_the_defect_or_described_below,_by_their_numbers_in_this_cell,_xyz_in_Å": "the vacant site: 0.00 0.00 0.00; Ga 68: -1.54 -0.33 0.38; In 13: 0.65 -0.15 -1.86; In 16: 1.01 1.99 0.66; O 118: 1.93 -1.54 -0.70; In 9: 0.47 -2.62 0.32; O 103: 1.85 1.68 -1.32; O 176: -1.38 -2.26 1.18; O 79: -2.55 1.37 -0.17; O 154: 2.58 0.59 1.23; O 170: -2.54 -1.05 -1.05; O 123: -2.03 0.18 2.16; O 109: 0.48 1.54 2.65; O 106: -0.64 1.47 -2.73; O 87: 1.08 -2.06 2.43; Ga 63: 3.33 -0.85 0.30; In 21: 1.70 -0.16 3.06; O 81: -0.41 3.52 0.28; O 102: -0.66 -1.36 -3.22; In 8: -1.70 2.92 -1.36; Ga 56: -1.91 -2.35 -2.15; Ga 59: -1.28 1.57 3.11; O 98: -0.68 -3.54 -1.34", "about_this_form": ["In r²SCAN this form's highest filled level lies over the conduction edge or within 0.3 eV of it, so in a larger cell the band may take its electrons."], "nuclei": [{"nucleus": "¹⁷O of atom 118", "is": "the most changed O within 4 Å", "neighbours_(and_how_many_O_each_metal_has)": "Ga at 1.86 Å (4 O), In at 2.09 Å (5 O), In at 2.22 Å (5 O)", "from_the_defect_Å": 2.57, "in_the_perfect_film": "Ga at 1.85 Å (4 O), In at 2.10 Å (6 O), In at 2.24 Å (6 O)", "moved_from_there_Å": 0.16, "in_the_perfect_film_in_r²SCAN": {"C_Q_MHz": 4.97, "η": 0.49}, "C_Q_MHz": {"r²SCAN": 5.13, "LAK": 4.77, "HSE06": 5.43}, "η": {"r²SCAN": 0.48, "LAK": 0.51, "HSE06": 0.45}}, {"nucleus": "⁷¹Ga of atom 68", "is": "a metal with a share of the trapped electrons", "neighbours": "O at 1.89, 1.91, 2.05 and 2.10 Å; nearest metal In at 3.05 Å", "from_the_defect_Å": 1.62, "in_the_perfect_film": "O at 1.85, 1.87, 1.87, 2.02 and 2.04 Å; nearest metal In at 3.11 Å", "moved_from_there_Å": 0.24, "s_electrons_gained_in_r²SCAN": 0.07, "in_the_perfect_film_in_r²SCAN": {"C_Q_MHz": -14.8, "η": 0.19}, "C_Q_MHz": {"r²SCAN": -15.8, "LAK": -14.8, "HSE06": -16.0}, "η": {"r²SCAN": 0.32, "LAK": 0.31, "HSE06": 0.29}}, {"nucleus": "¹¹⁵In of atom 13", "is": "a metal with a share of the trapped electrons", "neighbours": "O at 2.14, 2.22, 2.24, 2.24 and 2.26 Å; nearest metal Ga at 3.15 Å", "from_the_defect_Å": 1.98, "in_the_perfect_film": "O at 2.10, 2.13, 2.21, 2.24, 2.26 and 2.28 Å; nearest metal In at 3.12 Å", "moved_from_there_Å": 0.17, "s_electrons_gained_in_r²SCAN": 0.05, "in_the_perfect_film_in_r²SCAN": {"C_Q_MHz": -193, "η": 0.41}, "C_Q_MHz": {"r²SCAN": 87, "LAK": -98, "HSE06": -99}, "η": {"r²SCAN": 1.0, "LAK": 0.89, "HSE06": 0.97}}], "other_atoms_within_4_Å": {"columns": "the atom (and its neighbours), its distance from the defect in Å, C_Q in MHz in the perfect film in r²SCAN, the same here in r²SCAN, LAK and HSE06, and η here in r²SCAN", "rows": ["In 16 (5 O, was 6 O) 2.33 -46 172 166 181 0.06", "In 9 (5 O, was 6 O) 2.68 -216 -193 -193 -205 0.56", "O 103 (In4, was In5) 2.83 -1.38 -1.94 -1.82 -1.98 0.22", "O 176 (In3Ga) 2.90 2.63 -3.13 -2.88 -3.19 0.72", "O 79 (In3Ga) 2.90 2.11 2.03 1.88 2.06 0.62", "O 154 (In3Ga) 2.92 1.93 1.65 1.64 1.67 0.56", "O 170 (InGa2) 2.94 5.48 5.32 5.08 5.57 0.49", "O 123 (In2Ga2, was InGa2) 2.97 4.89 4.62 4.38 4.77 0.70", "O 109 (In2Ga) 3.11 3.95 4.02 3.65 4.27 0.32", "O 106 (In4) 3.16 -2.71 -2.58 -2.48 -2.80 0.55", "O 87 (In4) 3.36 -2.26 -2.34 -2.19 -2.48 0.64", "Ga 63 (4 O) 3.45 11.9 11.6 11.7 12.4 0.86", "In 21 (5 O) 3.50 142 178 176 184 0.61", "O 81 (In3Ga) 3.55 -3.04 -3.19 -3.03 -3.25 0.63", "O 102 (In3Ga) 3.56 2.44 2.57 2.43 2.67 0.28", "In 8 (6 O) 3.65 -180 -179 -177 -188 0.82", "Ga 56 (4 O) 3.71 17.5 -17.1 -17.2 -17.8 0.89", "Ga 59 (4 O) 3.72 -10.2 -9.6 -9.5 -9.8 0.98", "O 98 (InGa2) 3.85 4.58 4.43 4.11 4.66 0.71"]}, "run_times": ["r²SCAN ground state, with core levels and field gradients, in VASP, 2 runs (179 to 180 atoms): 562 to 622 s each on 16 vCPUs (AMD EPYC, Intel Xeon).", "LAK ground state, with core levels and field gradients, in VASP (179 atoms): 1,110 s on 16 vCPUs (AMD EPYC).", "HSE06 ground state, with core levels and field gradients, in VASP (179 atoms): 3,202 s on 16 vCPUs (AMD EPYC)."]}